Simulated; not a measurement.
{"formula": "C15H11FO", "space_group": "P-1", "property": "effective masses", "method": {"name": "r²SCAN+rVV10 without spin–orbit coupling or phonons, as the bare bands' conductivity masses, averaged over each edge's carriers at 300 K", "program": "The DFT code and BoltzTraP2 26.3.1"}, "notes": ["A carrier's mass is the harmonic mean over directions.", "The distance to the next band is the least at one k-point, among the states within 0.1 eV of the edge.", "Values are capped at 50 mₑ. A heavier mass is only rough, and the interpolation's noise can make it far too light.", "Coordinates of k are in the reciprocal axes of the conventional cell.", "The remaining notes are on the crystal's structure and ground state.", "In a crystal of molecules, the gap in r²SCAN+rVV10 was typically 35 to 45% narrower than by G₀W₀ in our tests."], "values": {"electron_mass_mₑ": 8.2, "electron_masses_by_direction_mₑ": {"at 5° from the normal to the ac plane": 3.1, "at 3° from a": 29, "at 3° from the normal to the ab plane": "over 50"}, "electron_density_of_states_mass_mₑ": 9.2, "effective_density_of_conduction_states_at_300_K_per_cm3": 7e+20, "conduction_bottom_at": "near k = (−0.3, 0.43, 0.01)", "distance_to_the_next_conduction_band_eV": 0.33, "hole_mass_mₑ": 7.3, "hole_masses_by_direction_mₑ": {"at 15° from the normal to the ac plane": 3.8, "at 13° from [11−1]": 7.8, "at 29° from the normal to the bc plane": "over 50"}, "hole_density_of_states_mass_mₑ": 7.7, "effective_density_of_valence_states_at_300_K_per_cm3": 5.4e+20, "valence_top_at": "zone-boundary point k = (0, 0.5, 0)", "distance_to_the_next_valence_band_eV": 0.13}, "structure": {"cell": {"a": 5.801, "b": 7.261, "c": 12.748, "alpha": 94.78, "beta": 94.83, "gamma": 94.04}, "sites": [["C", "2i", 0.0008, 0.1956, 0.4532], ["C", "2i", 0.0183, 0.9595, 0.8363], ["C", "2i", 0.0566, 0.115, 0.2654], ["C", "2i", 0.092, 0.8876, 0.6538], ["C", "2i", 0.0922, 0.6796, 0.3733], ["C", "2i", 0.1337, 0.5709, 0.1884], ["C", "2i", 0.1648, 0.7354, 0.4748], ["C", "2i", 0.2277, 0.596, 0.2943], ["C", "2i", 0.2431, 0.0406, 0.8545], ["C", "2i", 0.2548, 0.487, 0.1106], ["C", "2i", 0.3188, 0.9691, 0.6757], ["C", "2i", 0.3947, 0.0484, 0.7767], ["C", "2i", 0.4324, 0.5496, 0.7581], ["C", "2i", 0.4481, 0.5349, 0.3198], ["C", "2i", 0.4721, 0.4258, 0.1372], ["H", "2i", 0.0365, 0.382, 0.8317], ["H", "2i", 0.0876, 0.3014, 0.6524], ["H", "2i", 0.0936, 0.0445, 0.0999], ["H", "2i", 0.1796, 0.4662, 0.0294], ["H", "2i", 0.2312, 0.1791, 0.2834], ["H", "2i", 0.2642, 0.5991, 0.7375], ["H", "2i", 0.3441, 0.7297, 0.5055], ["H", "2i", 0.4361, 0.9743, 0.6139], ["H", "2i", 0.4348, 0.6431, 0.9229], ["H", "2i", 0.4327, 0.884, 0.2047], ["H", "2i", 0.4744, 0.4461, 0.5993], ["O", "2i", 0.2118, 0.2089, 0.4779], ["F", "2i", 0.317, 0.1173, 0.9529]], "relaxed_in": "r²SCAN+rVV10", "starting_structure": "a measured one from the Crystallography Open Database"}, "ground_state": {"method": "r²SCAN+rVV10", "program": "dft", "energy_above_hull_meV_per_atom": 219, "magnetic_order": "none"}, "notes_on_the_results": {"notes": ["Electrons, whose edge lies at a point near k = (−0.3, 0.43, 0.01): 3.07 mₑ at 5° from the normal to the ac plane, 28.9 at 3° from a and 150 at 3° from the normal to the ab plane, with a harmonic mean of 8.18. Their density-of-states mass, with all bands and valleys, is 9.20 mₑ. At the edge's own wavevector, the next band lies 0.54 eV higher. Among the states within 0.1 eV of the edge, that vertical distance falls to about 0.33 eV.", "Holes, whose edge lies at the zone-boundary point k = (0, 0.5, 0): 3.80 mₑ at 15° from the normal to the ac plane, 7.79 at 13° from [11−1] and 56 at 29° from the normal to the bc plane, with a harmonic mean of 7.33. Their density-of-states mass, with all bands and valleys, is 7.70 mₑ. At the edge's own wavevector, the next band lies 0.22 eV lower. Among the states within 0.1 eV of the edge, that vertical distance falls to about 0.13 eV.", "The remaining notes are on the crystal's structure and ground state.", "Its volume ends 5% smaller than in the measured structure from which it began. The calculation leaves out thermal and zero-point expansion."], "on_the_method": {"known_error": "We have no test on crystals of molecules or on bands as narrow as its electrons' and holes', whose masses depend strongly on the functional, and whose real carriers often hop as small polarons."}}, "run_times": {"this_property": ["r²SCAN+rVV10 single point with band energies, 5 runs (56 atoms, 24 k-points): from 9 s (bands at 2 k-points) to 62 s (bands at 320 k-points) on 16 vCPUs (Intel Xeon), summing to 3.1 min.", "BoltzTraP2, band interpolation and Boltzmann transport (56 atoms, 6 bands, 324 irreducible k-points): 3 s on 4 vCPUs (Intel Xeon).", "Together these used 50 vCPU-minutes."]}}